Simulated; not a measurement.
{"formula": "AlSb", "space_group": "F-43m", "property": "relaxed structure and ground state", "method": {"name": "vdW-DF3-opt2", "program": "VASP 6.6.1", "in_general": "The crystal is relaxed with density functional theory in VASP, a plane-wave PAW code, using vdW-DF3-opt2, a nonlocal van der Waals functional, with spin. DFT starts from a learned potential's guess (PET-MAD or PET-OMat) where that lies near the starting structure, and from the starting structure too where the guess goes far. A few collinear magnetic orders are tried wherever a moment survives, and the relaxation keeps the starting symmetry unless such an order lowers it. All this is at 0 K, for perfectly ordered crystals, without zero-point energy, spin–orbit coupling or a Hubbard U. VASP gives the energies, forces and stresses, and our own optimiser moves the atoms and the cell, with the stress corrected for the finite cutoff."}, "values": {"volume_Å3_per_atom": 29.6, "density_g_per_cm3": 4.17, "formation_energy_eV_per_atom": -0.176, "band_gap_eV": 1.23, "least_direct_gap_eV": 1.36, "magnetic_order": "none"}, "structure": {"cell": {"a": 6.187}, "sites": [["Al", "4a", 0, 0, 0], ["Sb", "4c", 0.25, 0.25, 0.25]], "relaxed_in": "vdW-DF3-opt2", "starting_structure": "a measured one from the Crystallography Open Database", "before_relaxation": {"space_group": "F-43m", "cell": {"a": 6.126}, "sites": [["Al", "4a", 0, 0, 0], ["Sb", "4c", 0.25, 0.25, 0.25]]}}, "measured": ["Measured at an unlisted temperature: a = 6.135 Å (Wyckoff, Crystal Structures, volume 1, 1963; COD 9008832). The relaxed volume is 2.6% larger.", "The calculation began from the structure of COD 1010152 (Owen and Preston, Proceedings of the Physical Society of London, 1923, doi:10.1088/1478-7814/36/1/339)."], "notes_on_the_results": {"notes": ["Relaxed AlSb: space group F-43m, 2 atoms in the primitive cell, 29.60 Å³ per atom, 4.17 g/cm³", "Neighbours: Al has 4 Sb at 2.68 Å [tetrahedron]. Sb has 4 Al at 2.68 Å [tetrahedron].", "Formation energy: −0.176 eV per atom, from fcc Al (space group Fm-3m) and rhombohedral Sb (space group R-3m).", "Magnetism: no moments survive from a start with parallel spins.", "Band gap (vdW-DF3-opt2): 1.23 eV, indirect, from Γ to a point near k = (0.86, 0, 0). The least direct gap is 1.36 eV, at Γ. Here k is in the reciprocal axes of the conventional cell."]}, "run_times": {"this_calculation": ["VASP, vdW-DF3-opt2 single point, 2 runs (2 atoms): 14 s (7×7×7 k-mesh) and 63 s (5×5×5 k-mesh, spin-polarised, light settings) on 16 vCPUs (AMD EPYC).", "The learned potential PET-OMat, finite-difference Hessian to precondition DFT's relaxation (2 atoms): 9 s on 4 vCPUs (AMD EPYC).", "VASP, vdW-DF3-opt2 relaxation (2 atoms, 5×5×5 k-mesh, 3 steps): 27 s on 16 vCPUs (AMD EPYC).", "VASP, vdW-DF3-opt2 single point with band energies (2 atoms, 6×6×6 k-mesh, bands at 73 k-points): 25 s on 16 vCPUs (Intel Xeon).", "Together these used 35 vCPU-minutes."]}}